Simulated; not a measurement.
{"formula": "Sc4IrAg", "space_group": "F-43m", "property": "relaxed structure and formation energy", "method": {"name": "r²SCAN", "program": "dft", "known_error": "On alloys and other crystals with few anions or none in our tests, it missed measured formation enthalpies by 0.05 eV per atom and volumes by 1.5% on average. Its competing phases and elements may have used any of our builds. Put on one zero, their energies agreed within 0.13 meV per atom in nine of ten, but about one magnetic run in fifty ended in another state."}, "notes": ["A learned potential took the relaxation's first steps, and DFT finished it. No distortion of lower symmetry was looked for, except any that an order of spins or orbitals brings, so the crystal may be unstable against one.", "The values with spin–orbit coupling rest on a further run, with no atom moved. All the others leave it out.", "The hull is built from a list of measured and predicted phases of these elements, in the same method. Most of those were relaxed by a learned potential and then loosely by DFT, which in a few left the potential's cell as it was.", "In our tests the cohesive energies of 22 transition metals missed by 0.4 eV per atom on average, and a compound carries its elements' errors in proportion.", "The states at the Fermi level are averaged over about 0.1 eV.", "A label such as Sc1 counts that element's sites, in the structure's order.", "The formation energy is relative to hcp Sc (ferromagnetic in r²SCAN, unlike the real metal; the moments lower that metal by about 40 meV per Sc atom), fcc Ir and fcc Ag.", "Our list of phases has no other structure of this formula, so none was compared."], "structure": {"cell": {"a": 12.586}, "sites": [["Sc", "16e", 0.1075, 0.1075, 0.1075], ["Sc", "24f", 0.313, 0, 0], ["Sc", "24g", 0.5627, 0.25, 0.25], ["Ir", "16e", 0.8948, 0.8948, 0.8948], ["Ag", "16e", 0.3329, 0.3329, 0.3329]], "relaxed_in": "r²SCAN", "before_relaxation": {"source": "a calculated one from the Alexandria database", "space_group": "F-43m", "cell": {"a": 12.615}, "sites": [["Sc", "16e", 0.1082, 0.1082, 0.1082], ["Sc", "24f", 0.3129, 0, 0], ["Sc", "24g", 0.5631, 0.25, 0.25], ["Ir", "16e", 0.8954, 0.8954, 0.8954], ["Ag", "16e", 0.3336, 0.3336, 0.3336]]}}, "values": {"formation_energy_eV_per_atom": -0.53, "energy_above_hull_meV_per_atom": 27, "cohesive_energy_eV_per_atom": 4.88, "band_gap_eV": 0.0, "states_at_fermi_level_per_eV_per_atom": 0.95, "unenhanced_sommerfeld_coefficient_mJ_per_K2_per_mol_of_atoms": 2.24, "density_g_per_cm3": 6.39, "volume_Å3_per_atom": 20.77, "magnetic_order": "none", "formation_energy_with_spin_orbit_eV_per_atom": -0.527, "band_gap_with_spin_orbit_eV": 0.0, "states_at_fermi_level_with_spin_orbit_per_eV_per_atom": 0.87, "dimensions_of_bonding": 3, "is_polar": false, "nearest_neighbours_Å": {"Sc–Ir": 2.63, "Ag–Ag": 2.95, "Sc–Ag": 2.98}, "neighbours": {"Sc1": "3 Ir at 2.68 Å, 3 Ag at 3.03 Å and 6 Sc (3 at 3.22 and 3 at 3.32 Å) [distorted icosahedron]", "Sc2": "2 Ag at 2.98 Å, 2 Ir at 3.22 Å and 10 Sc (2 at 3.22, 4 at 3.33 and 4 at 3.34 Å)", "Sc3": "2 Ir at 2.63 Å (157° apart), 2 Ag at 3.25 Å and 10 Sc (2 at 3.32, 4 at 3.33 and 4 at 3.34 Å)", "Ir": "9 Sc (3 at 2.63, 3 at 2.68 and 3 at 3.22 Å)", "Ag": "3 Ag at 2.95 Å and 9 Sc (3 at 2.98, 3 at 3.03 and 3 at 3.25 Å) [icosahedron]"}, "shortest_distances_of_other_pairs_Å": {"Ir–Ir": 3.75}, "lowest_mixture_of_other_formulas": [{"formula": "Sc11Ir4", "space_group": "Fm-3m", "share_of_atoms": 0.625, "formation_energy_eV_per_atom": -0.746, "structure_is_from": "the Materials Project"}, {"formula": "ScAg", "space_group": "Pm-3m", "share_of_atoms": 0.25, "formation_energy_eV_per_atom": -0.266, "structure_is_from": "the Materials Project"}, {"formula": "Sc2Ag", "space_group": "Fd-3m", "share_of_atoms": 0.125, "formation_energy_eV_per_atom": -0.195, "structure_is_from": "Alexandria"}], "energy_above_that_mixture_meV_per_atom": 27}, "notes_on_the_results": {"notes": ["No lower state came from starting with parallel or opposed spins."]}, "run_times": {"relaxation_and_ground_state": ["The learned potential PET-MAD, first guess at the structure, which DFT may not use (24 atoms): 9 s on 4 vCPUs (AMD EPYC).", "r²SCAN single point, 12 runs (24 atoms): from 30 s (4×4×4 k-mesh, light settings) to 2.5 min (4×4×4 k-mesh, spin-polarised, light settings) on 4 vCPUs (Intel Xeon), summing to 19 min.", "r²SCAN single point, 8 runs: from 29 s (24 atoms, 6×6×6 k-mesh) to 2.2 min (48 atoms, 32 k-points, spin-polarised, light settings) on 16 vCPUs (Intel Xeon), summing to 9.7 min.", "r²SCAN relaxation (24 atoms, 5×5×5 k-mesh, 6 steps): 37 s on 16 vCPUs (Intel Xeon).", "r²SCAN single point with band energies (24 atoms, 5×5×5 k-mesh, bands at 32 k-points): 53 s on 16 vCPUs (Intel Xeon).", "r²SCAN single point with density of states (24 atoms, 4×4×4 k-mesh, 8×8×8 k-mesh for the density of states): 23 s on 16 vCPUs (Intel Xeon).", "r²SCAN+SOC single point with density of states (24 atoms, 4×4×4 k-mesh, 8×8×8 k-mesh for the density of states): 1.7 min on 16 vCPUs (Intel Xeon).", "Together these used 4.8 vCPU-hours."]}}